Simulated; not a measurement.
{"material": "amorphous Si₉₁C₉ at 2.411 g/cm³", "family": "covalent amorphous films", "design": {"base": "Si", "second": "C", "second_percent": 9, "third": null, "third_percent": 0, "fourth": null, "fourth_percent": 0, "packing": 102}, "nominal_atomic_percent": {"C": 9.0, "Si": 91.0}, "method": "One cell of this glass, which learned potentials quenched from the melt and DFT then relaxed. One cell's values scatter about the glass's. Springs hindered gas molecules from forming while it was hot, and where there is Si they also hinder any O from bonding to C or H. The density is an input. So fast a quench leaves far more dangling bonds than a real film has, and the composition may really crystallise or unmix. VASP then calculated the cells in r²SCAN+rVV10 at one k-point, without spin. A cell counts as relaxed if no force is over 0.15 eV/Å. A learned potential proposes how the ions follow a strain or a field, and directions in which it slides are pinned. That can leave one cell's modulus a fifth too high. The moduli are Voigt's averages, an upper bound. Neighbours are counted within 0.4 Å of the sum of their covalent radii but not across four-membered rings, and their means are over the atoms other than hydrogen. The mean bond length averages each kind of bond's median, and leaves out bonds to hydrogen. The formation energy is from the elements' crystals and molecules, whose runs had their own cutoff and k-meshes, with no correction. The electrons' responses are plain r²SCAN's. The spectrum is of independent electrons on a finer mesh, with the empty bands raised by HSE06's shift. The index is at 633 nm, from ε∞ in a finite field, with that spectrum's dispersion. A defect's absorption can pull a cell's index below √ε∞.", "check_against_measurements": {"summary": "Against measurements on deposited films, at their measured densities, this method's mean error, and its root-mean-square error in a change, were: Young's modulus 15% high and 31% (9 cases, and 4 with no value); index 31% high and 76% (10 cases, and 7 with no value); dielectric constant κ 4% low and 23% (13 cases, and 1 with no value). Over amorphous materials of all sorts, they were 1% high and 2% for 50 bond lengths, and 1% high and 13% for 53 coordination numbers. The index did no better than predicting no change. No formation energy or thermal conductivity was compared.", "properties": {"Young's modulus": {"bar": "missed, with an error in a change of 31%, against a bar of 22% and 143% for predicting no change", "least_change_taken_as_resolved": "37%"}, "dielectric constant κ": {"bar": "missed, with an error in a change of 23%, against a bar of 15% and 40% for predicting no change", "least_change_taken_as_resolved": "27%"}, "mean bond length": {"bar": "missed, with an error in a change of 2.7% among films, against a bar of 2% and 22% for predicting no change", "least_change_taken_as_resolved": "4%"}, "mean coordination number": {"bar": "missed, with an error in a change of 13% (15% among films), against a bar of 10% and 69% for predicting no change", "least_change_taken_as_resolved": "17%"}}, "failed": {"refractive index": "an error in a change of 76%, against a bar of 3.5% and 18% for predicting no change"}}, "atoms_in_the_cell": {"C": 9, "Si": 91}, "density_g_per_cm3": 2.411, "youngs_modulus_gpa": 121.932, "mean_coordination": 4.02, "mean_bond_length_angstrom": 2.289, "formation_energy_ev_per_atom": 0.299, "pressure_gpa": -0.776, "static_dielectric_constant": 19.239, "refractive_index": 4.281, "bulk_modulus_gpa": 77.789, "shear_modulus_gpa": 49.216, "electronic_dielectric_constant": 16.799, "hse06_gap_between_levels_at_gamma_ev": 0.694, "failures": [], "structure_from_the_learned_potential": {"cubic_cell_side_angstrom": 12.242, "positions_angstrom": {"C": [[11.206, 7.254, 9.918], [12.19, 3.806, 1.248], [11.63, 6.837, 0.657], [11.175, 9.698, 12.062], [10.223, 4.679, 11.295], [1.615, 8.28, 10.96], [11.751, 4.5, 8.394], [2.306, 6.353, 0.89], [1.038, 5.19, 10.99]], "Si": [[4.506, 6.689, 10.09], [0.648, 5.488, 0.604], [6.166, 7.589, 2.998], [6.976, 5.407, 2.84], [0.218, 10.734, 8.848], [2.593, 4.723, 6.391], [12.062, 3.923, 4.802], [4.556, 2.73, 3.736], [1.686, 2.488, 6.88], [1.454, 10.089, 4.842], [8.363, 7.666, 12.012], [7.526, 10.912, 0.836], [12.036, 8.069, 11.485], [10.563, 10.357, 10.379], [5.057, 8.663, 11.238], [2.351, 6.545, 11.222], [1.512, 5.532, 4.483], [7.602, 12.085, 3.381], [9.33, 5.434, 2.648], [11.539, 5.367, 10.079], [11.001, 3.777, 2.745], [6.506, 9.691, 9.617], [11.346, 7.823, 2.252], [2.617, 3.856, 3.151], [6.09, 4.89, 10.974], [9.404, 0.216, 10.383], [7.118, 11.897, 10.248], [8.51, 3.89, 10.847], [1.634, 8.85, 9.135], [4.504, 3.22, 10.342], [5.698, 2.462, 1.705], [2.386, 0.68, 1.595], [7.813, 1.5, 1.719], [12.13, 7.622, 8.27], [9.84, 1.789, 2.8], [6.921, 8.197, 5.119], [11.905, 6.898, 5.988], [10.307, 7.04, 4.143], [11.91, 10.586, 6.475], [9.045, 8.955, 4.634], [4.136, 0.811, 4.956], [6.029, 4.213, 4.68], [3.683, 1.416, 7.214], [2.146, 0.107, 3.953], [3.616, 5.526, 1.932], [1.847, 11.397, 12.182], [8.984, 1.102, 4.94], [6.775, 12.101, 7.898], [9.53, 8.17, 9.992], [4.917, 10.325, 8.023], [5.27, 9.75, 5.727], [0.923, 5.599, 7.754], [2.888, 9.314, 11.986], [8.088, 8.449, 8.218], [9.927, 6.021, 0.389], [1.524, 12.24, 10.042], [8.585, 3.207, 8.651], [9.111, 1.855, 12.042], [5.655, 4.714, 1.025], [3.264, 8.541, 5.527], [6.438, 8.727, 0.892], [11.273, 0.16, 5.026], [0.554, 2.082, 10.534], [11.125, 3.143, 12.049], [9.783, 9.081, 0.94], [3.904, 7.346, 3.5], [2.156, 3.59, 11.2], [12.137, 2.666, 8.42], [4.584, 0.636, 0.775], [1.635, 2.907, 1.268], [10.948, 11.942, 2.666], [3.693, 12.158, 9.006], [8.599, 4.775, 6.897], [9.633, 9.817, 6.71], [5.059, 0.872, 10.712], [5.007, 5.175, 6.633], [7.05, 6.632, 6.917], [9.136, 10.431, 2.793], [10.065, 1.375, 8.389], [10.907, 4.891, 6.724], [2.582, 8.058, 1.717], [4.849, 3.277, 8.026], [6.789, 2.149, 7.7], [7.702, 2.966, 5.701], [8.909, 12.046, 6.942], [3.635, 8.194, 8.051], [0.714, 1.74, 4.931], [5.521, 11.398, 4.109], [12.217, 10.708, 1.032], [5.301, 10.868, 1.799], [0.826, 9.256, 2.708]]}}, "structure_relaxed_by_dft": {"cubic_cell_side_angstrom": 12.242, "positions_angstrom": {"C": [[11.133, 7.292, 9.979], [12.199, 3.779, 1.234], [11.608, 6.841, 0.707], [11.146, 9.729, 12.119], [10.182, 4.742, 11.323], [1.57, 8.268, 11.0], [11.75, 4.553, 8.356], [2.307, 6.317, 0.884], [0.994, 5.197, 10.983]], "Si": [[4.417, 6.666, 10.05], [0.627, 5.484, 0.6], [6.133, 7.46, 3.033], [6.965, 5.302, 2.821], [0.197, 10.758, 8.91], [2.572, 4.773, 6.358], [12.065, 3.892, 4.782], [4.563, 2.628, 3.702], [1.778, 2.527, 6.887], [1.444, 10.025, 4.861], [8.358, 7.81, 12.108], [7.846, 11.414, 1.113], [11.998, 8.077, 11.535], [10.529, 10.396, 10.431], [5.013, 8.62, 11.188], [2.312, 6.534, 11.215], [1.507, 5.503, 4.41], [7.616, 12.087, 3.549], [9.32, 5.398, 2.693], [11.503, 5.409, 10.079], [11.022, 3.764, 2.74], [6.458, 9.741, 9.619], [11.364, 7.817, 2.3], [2.607, 3.753, 3.175], [6.042, 4.835, 10.949], [9.37, 0.25, 10.351], [7.107, 11.993, 9.885], [8.493, 3.969, 10.777], [1.543, 8.842, 9.177], [4.478, 3.156, 10.296], [5.728, 2.365, 1.672], [2.453, 0.652, 1.564], [7.915, 1.547, 1.68], [12.018, 7.66, 8.308], [9.923, 1.743, 2.821], [6.894, 8.157, 5.119], [11.892, 7.015, 5.989], [10.273, 7.066, 4.161], [11.907, 10.535, 6.541], [8.998, 8.985, 4.716], [4.145, 0.711, 4.919], [5.988, 4.156, 4.652], [3.751, 1.381, 7.179], [2.123, 0.065, 3.937], [3.579, 5.447, 1.965], [1.855, 11.401, 12.155], [9.007, 1.199, 4.927], [6.692, 12.179, 7.546], [9.468, 8.24, 10.034], [4.819, 10.187, 8.031], [5.22, 9.659, 5.765], [0.887, 5.698, 7.682], [2.865, 9.309, 11.971], [8.042, 8.484, 8.254], [9.888, 6.063, 0.45], [1.509, 0.051, 10.029], [8.691, 3.271, 8.616], [9.075, 1.954, 11.935], [5.614, 4.642, 1.012], [3.226, 8.448, 5.531], [6.264, 8.522, 0.926], [11.332, 0.155, 5.136], [0.531, 2.128, 10.505], [11.104, 3.175, 12.021], [9.803, 9.137, 1.077], [3.871, 7.283, 3.51], [2.147, 3.601, 11.179], [12.187, 2.724, 8.38], [4.67, 0.487, 0.72], [1.674, 2.89, 1.24], [11.081, 11.938, 2.767], [3.669, 12.118, 8.95], [8.628, 4.82, 6.855], [9.615, 9.852, 6.78], [5.06, 0.819, 10.637], [4.986, 5.15, 6.609], [7.037, 6.626, 6.927], [9.253, 10.486, 2.929], [10.148, 1.409, 8.384], [10.922, 4.931, 6.666], [2.594, 8.028, 1.712], [4.914, 3.243, 7.993], [6.901, 2.198, 7.715], [7.711, 3.024, 5.683], [8.957, 12.109, 6.963], [3.52, 8.153, 8.082], [0.751, 1.756, 4.975], [5.539, 11.255, 4.107], [0.012, 10.718, 1.055], [5.653, 10.779, 1.729], [0.857, 9.236, 2.703]]}}, "run_times": ["melt and quenches on learned NEPs in LAMMPS, and an anneal on PET-MAD-S 1.6, 6 runs (100 atoms): 4,130 to 4,977 s each on 4 vCPUs (AMD EPYC).", "r²SCAN+rVV10 relaxation in VASP, 6 runs (100 atoms): 490 to 2,488 s each on 16 vCPUs (AMD EPYC, Intel Xeon).", "r²SCAN response to a field in VASP, with no result: 65 s on 16 vCPUs (AMD EPYC).", "r²SCAN+rVV10 elastic constants in VASP, 5 runs (100 atoms): 734 to 2,072 s each on 16 vCPUs (AMD EPYC).", "HSE06 levels in VASP, 4 runs (100 atoms): 106 to 134 s each on 16 vCPUs (AMD EPYC).", "r²SCAN optical spectrum in VASP, 4 runs (100 atoms): 383 to 642 s each on 16 vCPUs (AMD EPYC, Intel Xeon).", "r²SCAN response to a field in VASP, 3 runs (100 atoms): 1,347 to 3,121 s each on 16 vCPUs (AMD EPYC).", "r²SCAN+rVV10 force constants in VASP, with no result: 447 s on 16 vCPUs (AMD EPYC).", "r²SCAN+rVV10 elastic constants in VASP, with no result: 249 s on 16 vCPUs (Intel Xeon).", "r²SCAN+rVV10 force constants in VASP, 2 runs (100 atoms): 549 to 670 s each on 16 vCPUs (AMD EPYC, Intel Xeon)."]}